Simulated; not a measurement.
{"formula": "K5Eu2Si4O13F", "space_group": "P2_1/m", "property": "refractive index and optical absorption", "method": {"name": "r²SCAN by independent particles, moved to HSE06's gap, without excitons, local fields, phonons or spin–orbit coupling", "program": "dft", "known_error": "We have no test on magnets, and in our tests on 54 other crystals with direct gaps over 1.2 eV, it missed the refractive index measured below the gap by 3% on average."}, "notes": ["Spin–orbit coupling, which is left out, splits a partly filled f shell, and may change the gap and this spectrum markedly.", "The onsets share the error of HSE06's gap. We have no test on trivalent europium, whose empty 4f level may set the gap, and in our tests on three chalcogenides of divalent europium, whose gaps start from 4f levels, HSE06 was 1 to 1.5 eV narrower than the measured gap.", "The remaining notes are on the crystal's structure and ground state.", "r²SCAN puts Eu's filled 4f levels too high, which narrows the gap of a compound of divalent Eu or closes it, and its volume can be 5% too small. It also binds trivalent Eu too weakly, by about 0.6 eV for each Eu atom beyond its usual error, in our test against measurement.", "Beside the open 4f shell of trivalent Ce, Eu or Yb, the gap in r²SCAN usually opens at the 4f levels, and was 4 to 8 times too narrow in our tests on five oxides.", "r²SCAN can choose the wrong magnetic order, or give one to a crystal that really has none."], "caution": "Some of these results are doubtful; see the notes after them.", "values": {"refractive_index_at_long_wavelengths": 1.58, "electronic_permittivity": 2.51, "refractive_index_at_589_nm": 1.6, "refractive_index_at_589_nm_by_polarisation": {"at 26° from c": 1.57, "at 24° from a": 1.61, "along b": 1.62}, "birefringence_at_long_wavelengths": 0.039, "birefringence_at_589_nm": 0.046, "abbe_number": 44, "onset_of_direct_absorption_at_1_per_μm_eV": 3.59, "onset_above_band_gap_eV": 0.25, "onset_of_direct_absorption_at_10_per_μm_eV": 9.12, "direct_absorption_at_589_nm_per_μm": 0, "efficiency_of_an_ideal_solar_cell_0.5_μm_thick_by_direct_absorption_percent": 1.0}, "structure": {"cell": {"a": 7.163, "b": 5.852, "c": 18.203, "beta": 92.39}, "sites": [["K", "2e", 0.0239, 0.25, 0.25], ["K", "2e", 0.2908, 0.25, 0.683], ["K", "2e", 0.299, 0.25, 0.494], ["K", "2e", 0.6293, 0.25, 0.8037], ["K", "2e", 0.768, 0.25, 0.0103], ["Eu", "2e", 0.0963, 0.25, 0.869], ["Eu", "2e", 0.8278, 0.25, 0.6091], ["Si", "2e", 0.2152, 0.25, 0.0772], ["Si", "2e", 0.4647, 0.25, 0.3257], ["Si", "2e", 0.5817, 0.25, 0.1693], ["Si", "2e", 0.8336, 0.25, 0.416], ["O", "2e", 0.1844, 0.25, 0.9883], ["O", "2e", 0.4299, 0.25, 0.2351], ["O", "2e", 0.4472, 0.25, 0.0933], ["O", "2e", 0.6922, 0.25, 0.3399], ["O", "2e", 0.7128, 0.25, 0.4894], ["O", "4f", 0.0461, 0.5187, 0.5921], ["O", "4f", 0.1295, 0.0202, 0.1126], ["O", "4f", 0.2959, 0.5198, 0.8265], ["O", "4f", 0.3791, 0.0173, 0.3557], ["F", "2e", 0.9572, 0.25, 0.7411]], "relaxed_in": "r²SCAN", "starting_structure": "a measured one from the Crystallography Open Database"}, "ground_state": {"method": "r²SCAN", "program": "dft", "energy_above_hull_meV_per_atom": 0, "magnetic_order": "ferromagnetic", "kind_of_order_is_decided_in_this_method": false}, "notes_on_the_results": {"notes": ["Every transition is moved up by 2.81 eV, which makes the least direct gap 3.35 eV, as in HSE06. That is also its band gap.", "The transition across r²SCAN's least direct gap, at Γ, is forbidden or nearly so: its Kane energy 2|p|²/m is under 0.01 eV. No transition at that point up to 3.0 eV higher has a mean Kane energy of 1 eV.", "The polarisations' onsets lie close together: their spread, from where one reaches 1 per μm to where all do, is 0.05 eV.", "Up to 10 eV, the mean ε₂, smoothed by 0.1 eV, has a peak of 0.38 at 4.3 eV.", "The shift exceeds the gap that it corrects, so the strength of the absorption near the edge is uncertain. Where that absorption is strong, the index is uncertain too, even at long wavelengths. In a magnet one shift for all transitions is crude, and those within an ion's own shell, which colour many such crystals, are missing. r²SCAN misplaces the f levels of Eu, so the transitions from or to them are unreliable.", "The remaining notes are on the crystal's structure and ground state.", "Its Eu has a moment of about 6 μB, which marks it as trivalent, or nearly so. The real trivalent ion has no moment in its ground state, since its orbital moment, which is left out here, cancels its spin. r²SCAN also puts its one empty majority-spin 4f level at or just above the Fermi level, which closes any real gap or makes it far too narrow.", "The magnetic order is undecided, since the lowest states are too close to rank with confidence."]}, "run_times": {"this_property": ["HSE06 single point with band energies (50 atoms, 12 k-points, bands at 7 k-points, spin-polarised): 97 s on 32 vCPUs (AMD EPYC).", "r²SCAN single point with independent-particle optics (50 atoms, 60 k-points, 30-point k-mesh for the optics, 398 bands, k·p interpolation between the k-points, spin-polarised): 2.0 min on 16 vCPUs (AMD EPYC).", "r²SCAN single point with independent-particle optics (50 atoms, 60 k-points, 1 k-point for the optics, 113 empty bands, spin-polarised): 6.1 min on 16 vCPUs (AMD EPYC).", "Together these used 3.0 vCPU-hours."]}}